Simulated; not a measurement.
{"formula": "AlV3O9", "space_group": "C2/c", "property": "point defect", "of": {"defect": "V on Al's site"}, "method": {"name": "HSE06 supercell at one k-point, with the atoms held where r²SCAN left them after a search in PBEsol, and corrected for its size", "program": "VASP 6.6.1, with our DFT code for the band gap and the permittivities, and pydefect 0.10.1 for the correction"}, "notes": ["Charges from +2 to −4 were calculated, in a supercell of 78 atoms whose images lie 9.8 Å apart. There, at one mean-value k-point, away from Γ, VASP relaxed 37 defect structures with PBEsol, and then, with r²SCAN, the best at each charge that the defect held. A relaxation stops, often at its first step in the second functional, once it is predicted to gain under 4 meV more in the first or 8 meV in the second, and that gain is counted. One that runs out of steps may have up to 50 meV left. The size correction (after Kumagai and Oba) uses a static permittivity of 8.2 to 9.3 by axis.", "Only the nearest neighbours are listed, so longer bonds may be left out.", "In such a compound of V, HSE06's gap may be too wide as well as too narrow, and the levels' depths err with it.", "The remaining notes are on the crystal's structure and ground state.", "In our tests on thirteen oxides of pentavalent V, the gap in r²SCAN was from 13% narrower than the measured one to 30% wider, and more often wider."], "caution": "Some of these results are doubtful; see the notes after them.", "values": {"host_band_gap_eV": 3.9, "stable_charges": null, "transition_levels": [{"charges": "+2/+1", "above_valence_band_eV": 1.15, "below_conduction_band_eV": 2.75}, {"charges": "+1/0", "above_valence_band_eV": 2.38, "below_conduction_band_eV": 1.51}, {"charges": "0/-1", "above_valence_band_eV": null, "below_conduction_band_eV": null}]}, "structure": {"cell": {"a": 13.834, "b": 6.854, "c": 9.838, "beta": 125.85}, "sites": [["Al", "4c", 0.25, 0.25, 0], ["V", "4e", 0, 0.4858, 0.25], ["V", "8f", 0.1248, 0.1031, 0.1823], ["O", "4a", 0, 0, 0], ["O", "8f", 0.0734, 0.3337, 0.1939], ["O", "8f", 0.1033, 0.3762, 0.9076], ["O", "8f", 0.1693, 0.0355, 0.8476], ["O", "8f", 0.2333, 0.1294, 0.1586]], "relaxed_in": "r²SCAN", "starting_structure": "a calculated one from the Alexandria database"}, "ground_state": {"method": "r²SCAN", "program": "our DFT code", "energy_above_hull_meV_per_atom": 7, "magnetic_order": "none"}, "notes_on_the_results": {"notes": ["VASP then ran HSE06 on six of the defect's structures and on the perfect cell, with the atoms held. Those are the states that were stable in r²SCAN or might become so, with any other spin that lay lowest in PBEsol but that neither of the two could hold, and the hybrid hasn't tested any other charge. The valence-band top is the perfect cell's highest level, moved by r²SCAN's step from its k-point to the true top, and the gap of 3.9 eV is HSE06's by our DFT code.", "A carrier is widely spread in the hybrid. In so small a cell its exchange with itself and the size correction then make its level too deep, so that isn't settled.", "As the Fermi level rises through the gap, the defect's charge seems to go from +2 to +1, then 0, then −1. (+2/+1) lies 1.15 eV above the valence-band top and 2.75 eV below the conduction-band bottom. (+1/0) lies 2.38 eV above the valence-band top and 1.51 eV below the conduction-band bottom. (0/−1) isn't settled, and came out 3.53 eV above the valence-band top and 0.36 eV below the conduction-band bottom.", "Counting from the valence-band top, the study from r²SCAN's energies, in the same gap, has (+2/+1) at 1.69 eV; (+1/0) at 2.53 eV.", "At a charge of +2, it has 6 O at 1.84 to 1.88 Å, where Al had 6 O at 1.88 to 1.92 Å. At a charge of +1, with one unpaired electron and 77% of the atoms' spin on one V, it has 6 O at 1.87 to 1.93 Å, where Al had 6 O at 1.88 to 1.92 Å. At a charge of 0, with two unpaired electrons and 68% of the atoms' spin on one V, it has 6 O at 1.90 to 1.96 Å, where Al had 6 O at 1.88 to 1.92 Å. At a charge of −1, with three unpaired electrons and 43% of the atoms' spin on one V, it has 6 O at 1.91 to 1.96 Å, where Al had 6 O at 1.88 to 1.92 Å.", "At a charge of −1, HSE06 leaves a force of 1.4 eV/Å, net of any in the perfect cell, on an atom, so that state might gain up to some tenths of an eV by relaxing. At a charge of −1 a carrier has a wide orbital, which in so small a cell gains up to 0.12 eV too much by exchange with itself, so it may be bound that much less.", "Where V has a partly filled d or f shell, its levels are less sure, since its structures and spins come from semilocal functionals, and a hybrid too can misplace such a shell. At a charge of −2 a state with four unpaired electrons lay lowest in PBEsol, but had some of its charge in a band. So the one that was kept, with no unpaired electrons, may be an excited state, and that charge more stable than it seems.", "These further numbers aren't settled. States at a charge of −2 and −4 aren't counted, since a carrier is held only weakly or loosely, and a distortion that wasn't calculated might trap it. If they are counted, then by HSE06's own states, at +2, +1, 0, −1, −2 and −4, the uncounted state at a charge of −2 misses being stable by 0.07 eV, and the uncounted state at a charge of −4 misses being stable by 0.21 eV. The energy of so spread an electron depends on the cell. At its one k-point, the perfect crystal's lowest empty level lies 0.00 eV above the conduction-band bottom, and the electron gains up to 0.12 eV by exchange with itself."], "on_the_method": {"known_error": "This sort of defect wasn't checked systematically, but donors' levels deeper than 0.1 eV were 0.3 eV from measured ones on average, and anion vacancies' 0.5 eV."}}, "run_times": {"this_property": ["Our DFT code, r²SCAN single point (26 atoms, 30 k-points): 6 s on 4 vCPUs (AMD EPYC 9R45).", "Our DFT code, HSE06 single point with band energies (26 atoms, 30 k-points, bands at 2 k-points): 2.6 min on 16 vCPUs (AMD EPYC).", "Our DFT code, r²SCAN single point with band energies (26 atoms, 60 k-points, bands at 4 k-points): 9 s on 16 vCPUs (AMD EPYC).", "Our DFT code, r²SCAN DFPT Γ-point phonons, permittivity and Born charges with their ground state (26 atoms, 45 k-points, further k-points of its own for the field's response): 61 s on 16 vCPUs (AMD EPYC).", "pydefect, finite-size charge corrections, 44 runs: 1 to 4 s each on 4 vCPUs, summing to 1.8 min.", "Its runs, timed or not, include those on the perfect crystal, and the semilocal search for the defect's structures."]}}